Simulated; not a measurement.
{"formula": "BaMg2BiSb", "space_group": "P3m1", "property": "lattice thermal conductivity", "of": {"temperature_K": 300}, "method": {"name": "the phonons' Boltzmann equation with three-phonon, four-phonon and isotope scattering, and wave-like tunnelling between branches, on forces from r²SCAN+rVV10", "program": "The DFT code, phono3py 4.13 and FourPhonon 1.3, with our own scripts for the force constants", "known_error": "In our test of r²SCAN near 300 K on 44 crystals that are bonded in three dimensions, it lay typically 13% above single crystals' measured values and 50% above polycrystals', and one in ten was off by a factor of 2."}, "notes": ["Bi and Sb are ordered here on sites with like surroundings, over which a real sample may mix them at random. The conductivity is the ordered model's. Scattering by disorder is left out, so the disordered alloy's may be several times lower, above all where it mixes unlike masses.", "The conductivity is a mean over directions, for the perfect lattice as it is at 0 K, whether or not that survives to this temperature.", "The force constants were fitted to the forces in 166 randomly displaced supercells, with Born charges found by perturbation theory with r²SCAN.", "The strongest bonds set the cubic forces' share, which says little of a loosely held atom.", "The carriers' medians are weighted by the heat that each mode carries, and that of the free path needn't be the product of the other two. These medians follow whichever modes still carry the heat, so more scattering can raise them.", "Branches are counted from the lowest at each wavevector.", "The phonons' mesh has 2,601 wavevectors, and a listed mode's share of the heat is that of all its equivalent wavevectors together. The modes nearest Γ also stand for the longer waves that the mesh misses, so their shares, and those of the lowest frequencies, depend on the mesh.", "Tunnelling between branches is in the conductivity, and is left out of the shares of the heat and of the medians.", "The grains' walls are taken to scatter every phonon. The values by axis within one grain include tunnelling.", "Wavevectors q are in the reciprocal axes of the conventional cell.", "The vibrations are calculated without spin–orbit coupling, which can shift them with such heavy atoms.", "The remaining notes are on the crystal's structure and ground state.", "Without spin–orbit coupling, the gap in r²SCAN+rVV10 of a compound of Pb, Bi or Po can be far wider than the real one, as it is in PbTe and Bi₂Te₃.", "With spin–orbit coupling a gap in r²SCAN+rVV10 is usually too narrow, so it needn't be nearer the real one than the gap without."], "values": {"conductivity_W_per_m_K": 5.2, "conductivity_by_axis_W_per_m_K": {"a": 5.6, "b": 5.6, "c": 4.4}, "isotopically_pure_conductivity_W_per_m_K": 5.3, "conductivity_in_100_nm_grains_W_per_m_K": 3.3, "conductivity_by_axis_within_one_100_nm_grain_W_per_m_K": {"a": 3.6, "b": 3.6, "c": 2.7}, "frequency_below_which_heat_is_carried_in_100_nm_grains_cm-1": {"50%": 52, "90%": 87}, "percent_of_heat_by_the_lowest_three_branches_in_100_nm_grains": 69, "lattice_thermal_diffusivity_mm2_per_s": 4.3, "isochoric_heat_capacity_MJ_per_m3_K": 1.21, "heat_carriers": {"median_free_path_nm": 45, "median_speed_km_per_s": 1.6, "median_lifetime_ps": 28, "percent_of_heat_capacity_that_carries_half_the_heat": 3.6}, "frequency_below_which_heat_is_carried_cm-1": {"50%": 46, "90%": 80}, "percent_of_heat_by_frequency_cm-1": {"0 to 20": 14, "20 to 30": 10, "30 to 40": 16, "40 to 50": 18, "50 to 60": 16, "60 to 70": 10, "70 to 80": 7, "80 to 90": 4, "90 to 100": 2, "over 100": 3}, "percent_of_heat_by_branch": {"1": 31, "2": 25, "3": 22, "4": 8, "5": 8, "6": 2, "7 to 15": 6}, "modes_that_carry_the_most_heat": [{"branch": 3, "at": "q = (1/17, 0, 0)", "equivalent_wavevectors": 6, "frequency_cm-1": 18, "speed_km_per_s": 3.8, "lifetime_ps": 92, "percent_of_heat": 2.7}, {"branch": 2, "at": "q = (1/17, 0, 1/9)", "equivalent_wavevectors": 6, "frequency_cm-1": 14, "speed_km_per_s": 2.1, "lifetime_ps": 240, "percent_of_heat": 2.0}, {"branch": 1, "at": "q = (0, 1/17, 1/9)", "equivalent_wavevectors": 6, "frequency_cm-1": 14, "speed_km_per_s": 2.2, "lifetime_ps": 190, "percent_of_heat": 1.7}, {"branch": 1, "at": "q = (1/17, 0, 0)", "equivalent_wavevectors": 6, "frequency_cm-1": 10, "speed_km_per_s": 2.2, "lifetime_ps": 140, "percent_of_heat": 1.5}, {"branch": 1, "at": "q = (1/17, 0, 1/9)", "equivalent_wavevectors": 6, "frequency_cm-1": 12, "speed_km_per_s": 1.9, "lifetime_ps": 200, "percent_of_heat": 1.2}, {"branch": 3, "at": "q = (1/17, 1/17, 1/9)", "equivalent_wavevectors": 12, "frequency_cm-1": 35, "speed_km_per_s": 3.5, "lifetime_ps": 30, "percent_of_heat": 1.1}, {"branch": 3, "at": "q = (0, 0, 1/9)", "equivalent_wavevectors": 2, "frequency_cm-1": 17, "speed_km_per_s": 3.6, "lifetime_ps": 110, "percent_of_heat": 1.1}, {"branch": 3, "at": "q = (1/17, 1/17, 0)", "equivalent_wavevectors": 6, "frequency_cm-1": 30, "speed_km_per_s": 3.5, "lifetime_ps": 54, "percent_of_heat": 1.0}], "heat_capacity_weighted_anharmonic_linewidth_percent_of_frequency": 0.79, "cubic_forces_at_classical_thermal_displacements_percent_of_harmonic": 20, "four_phonon_percent_of_heat_carrying_phonons_scattering": 12, "tunnelling_percent_of_conductivity": 1}, "structure": {"cell": {"a": 4.817, "c": 8.196}, "sites": [["Ba", "1a", 0, 0, 0], ["Mg", "1b", "1/3", "2/3", 0.3712], ["Mg", "1c", "2/3", "1/3", 0.6168], ["Bi", "1b", "1/3", "2/3", 0.7319], ["Sb", "1c", "2/3", "1/3", 0.2647]], "relaxed_in": "r²SCAN+rVV10", "starting_structure": "a calculated one from the Open Quantum Materials Database"}, "ground_state": {"method": "r²SCAN+rVV10", "program": "dft", "energy_above_hull_meV_per_atom": 2, "magnetic_order": "none"}, "notes_on_the_results": {"notes": ["The conductivity would be 17% higher without four-phonon scattering, and 2% lower in the relaxation-time approximation.", "Our own correction for the longest sound waves, which phono3py's mesh samples poorly, gives 6% of the conductivity.", "By the fitted force constants, the lowest optical mode at Γ is 62 cm⁻¹, moving the atoms mostly perpendicular to c, with 48% of its kinetic energy on Bi and 36% on Sb; and the lowest mode of the waves that double the cell, at A, is 37 cm⁻¹, moving the atoms mostly perpendicular to c, with 59% of its kinetic energy on Bi and 29% on Ba. Under 40 cm⁻¹ the fit can be off by tens of cm⁻¹, and can hide a weak instability. A mode can be low because its atoms are heavy, so these shares needn't show which atom is held most loosely.", "A separate calculation of its harmonic spectrum, by frozen waves, found no imaginary mode at its own wavevectors."]}, "run_times": {"this_property": ["Drawing of randomly displaced supercells: 1 s on 4 vCPUs (AMD EPYC).", "r²SCAN+rVV10 single point, 76 runs: from 7 s (30 atoms, 2×2×2 k-mesh) to 18 s (30 atoms, 18 k-points) on 16 vCPUs (AMD EPYC), summing to 14 min.", "r²SCAN+rVV10 single point, 94 runs: from 12 s (20 atoms, 2×2×2 k-mesh) to 31 s (25 atoms, 2×2×2 k-mesh) on 4 vCPUs (AMD EPYC), summing to 31 min.", "r²SCAN DFPT permittivity and Born charges with their ground state (5 atoms, 196 k-points, 405-point k-mesh for the density and further k-points of its own for the field's response): 33 s on 16 vCPUs (AMD EPYC).", "phono3py and FourPhonon, phonon Boltzmann transport with three-phonon scattering and randomly sampled four-phonon processes, after a fit of force constants to given forces (5 atoms, 2,601 three-phonon q-points): 5.0 min on 16 vCPUs (AMD EPYC).", "Together these used 7.2 vCPU-hours."]}}